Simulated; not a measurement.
{"formula": "Cu3PS4", "space_group": "Pmn2_1", "property": "point defect", "of": {"defect": "S vacancy", "site": ["S", "4b", 0.2372, 0.668, 0.6183]}, "method": {"name": "DD-RSH-CAM supercell at one k-point, with the atoms held where r²SCAN left them after a search in PBEsol, and corrected for its size", "program": "VASP 6.6.1, with our DFT code for the band gap and the permittivities, and pydefect 0.10.1 for the correction", "known_error": "Seven anion vacancies' levels were 0.2 eV from measured ones on average."}, "notes": ["The remaining notes are on the crystal's structure and ground state.", "r²SCAN puts Cu's and Ag's filled d levels too high, so such a compound's gap is typically 0.6 to 1.1 eV too narrow, and can close."], "caution": "Some of these results are doubtful; see the notes after them.", "structure": {"cell": {"a": 7.22, "b": 6.291, "c": 6.038}, "sites": [["Cu", "2a", 0, 0.1514, 0], ["Cu", "4b", 0.2471, 0.3248, 0.4924], ["P", "2a", 0, 0.8256, 0.5027], ["S", "2a", 0, 0.1355, 0.6231], ["S", "2a", 0, 0.8213, 0.158], ["S", "4b", 0.2372, 0.668, 0.6183]], "relaxed_in": "r²SCAN", "starting_structure": "a measured one from the Crystallography Open Database"}, "values": {"host_band_gap_eV": 2.59, "stable_charges": [0], "further_charges_may_be_stable": true, "transition_levels": []}, "ground_state": {"method": "r²SCAN", "program": "our DFT code", "energy_above_hull_meV_per_atom": 0, "magnetic_order": "none"}, "notes_on_the_results": {"notes": ["Charges from +2 to 0 were calculated, in a supercell of 64 atoms whose images lie 11.3 Å apart. There, at one mean-value k-point, away from Γ, VASP relaxed eight defect structures with PBEsol, and then, with r²SCAN, the best at each charge that the defect held. A relaxation stops, often at its first step in the second functional, once it is predicted to gain under 4 meV more in the first or 8 meV in the second, and that gain is counted. One that runs out of steps may have up to 50 meV left. The size correction (after Kumagai and Oba) uses a static permittivity of 9.6 to 10.2 by axis. Of three sites it is on the one that is lowest at a charge of +2, by 0.09 and 0.27 eV in PBEsol. Its other charges were started only there, and on another site its levels may differ.", "VASP then ran DD-RSH-CAM on one of the defect's structures and on the perfect cell, with the atoms held. Those are the states that were stable in r²SCAN or might become so, and the hybrid hasn't tested any other charge. The valence-band top is the perfect cell's highest level, moved by r²SCAN's step from its k-point to the true top, and the gap of 2.6 eV is DD-RSH-CAM's by our DFT code. DD-RSH-CAM's share of exact exchange falls from 100% at short range to 12% at long range, which is the inverse of the crystal's electronic permittivity, and is half way between at 0.4 Å. In our tests DD-RSH-CAM gives Cu₂O its measured gap, but makes those of CuCl, CuBr and CuI 0.5 to 0.8 eV too wide.", "The defect seems to be neutral at every Fermi level, with no level found in the gap. No positive state was found to be stable in the gap. No negative state was found to be stable in the gap.", "Counting from the valence-band top, the study from r²SCAN's energies, in HSE06's gap of 2.2 eV, has no level in the gap.", "At a charge of 0, its nearest P (at first 2.10 Å away) moves about 0.25 Å inwards, and its 3 nearest Cu (at first 2.26 to 2.32 Å away) move about 0.6 Å outwards.", "At a charge of 0, DD-RSH-CAM leaves a force of 0.7 eV/Å, net of any in the perfect cell, on an atom, so that state might gain up to some tenths of an eV by relaxing.", "No run was made at a negative charge, since the search stops where PBEsol shows no level of the defect's own for more electrons, so such a state isn't ruled out.", "The study in r²SCAN has these doubts, which the hybrid hasn't tested. A separate search, for the crystal's doping limits, found this defect lower, with a formation energy at the valence-band top of 5.07 eV at a charge of −2, though perhaps on another site. So a stable charge or a level may be missing or wrong here."]}, "run_times": {"this_property": ["Our DFT code, r²SCAN DFPT permittivity and Born charges with their ground state (16 atoms, 96 k-points, further k-points of its own for the field's response): 66 s on 16 vCPUs (AMD EPYC).", "Our DFT code, RPA@r²SCAN dielectric matrix at one q-point with its ground state (16 atoms, 2 k-points, 1,144 empty bands, 150 eV screening cutoff): 22 s on 16 vCPUs (AMD EPYC).", "Our DFT code, DD-RSH-CAM single point (16 atoms, 54 k-points): 76 s on 16 vCPUs (AMD EPYC).", "Our DFT code, DD-RSH-CAM's screened stand-in single point with band energies (16 atoms, 54 k-points, bands at 3 k-points): 1.9 min on 16 vCPUs (AMD EPYC).", "Our DFT code, r²SCAN single point (16 atoms, 36 k-points): 8 s on 4 vCPUs (AMD EPYC).", "Our DFT code, HSE06 single point with band energies (16 atoms, 54 k-points, bands at 3 k-points): 85 s on 16 vCPUs (AMD EPYC).", "Our DFT code, r²SCAN single point with band energies (16 atoms, 64 k-points, bands at 4 k-points): 13 s on 4 vCPUs (AMD EPYC).", "Our DFT code, r²SCAN DFPT Γ-point phonons, permittivity and Born charges with their ground state (16 atoms, 96 k-points, further k-points of its own for the field's response): 80 s on 16 vCPUs (AMD EPYC).", "pydefect, finite-size charge corrections, 5 runs: 2 s each on 4 vCPUs (Intel Xeon), summing to 10 s.", "Its runs, timed or not, include those on the perfect crystal, and the semilocal search for the defect's structures."]}}